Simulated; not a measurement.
{"formula": "CsCuZn2Cl6", "space_group": "C2/c", "property": "effective masses", "method": {"name": "r²SCAN+rVV10 without spin–orbit coupling or phonons, as the bare bands' conductivity masses, averaged over each edge's carriers at 300 K", "program": "The DFT code and BoltzTraP2 26.3.1", "known_error": "We have no test on bands as narrow as its holes', whose masses depend strongly on the functional, and whose real carriers often hop as small polarons, while in our tests the electrons' masses of 12 semiconductors were 8% off HSE06's."}, "notes": ["A carrier's mass is the harmonic mean over directions.", "The distance to the next band is the least at one k-point, among the states within 0.1 eV of the edge.", "A density-of-states mass gives the effective density of states at 300 K, and can lie under the conductivity mass where a band isn't parabolic.", "Values are capped at 50 mₑ. A heavier mass is only rough, and the interpolation's noise can make it far too light.", "Coordinates of k are in the reciprocal axes of the conventional cell.", "The remaining notes are on the crystal's structure and ground state.", "r²SCAN binds monovalent Cu in halides too weakly against divalent Cu and the metal, by 0.3 to 0.5 eV for each Cu atom in our tests against measurement. So it makes the real CuCl, CuBr and CuI unstable, and halides with less Cu too stable.", "r²SCAN+rVV10 puts Cu's and Ag's filled d levels too high, so such a compound's gap is typically 1 to 2 eV too narrow, and can close."], "values": {"electron_mass_mₑ": 0.5, "electron_masses_by_direction_mₑ": {"at 29° from the normal to the ab plane": 0.43, "at 5° from [10−1]": 0.52, "along b": 0.58}, "electron_density_of_states_mass_mₑ": 0.5, "effective_density_of_conduction_states_at_300_K_per_cm3": 8.8e+18, "conduction_bottom_at": "Γ", "distance_to_the_next_conduction_band_eV": 1.08, "hole_mass_mₑ": 27, "hole_masses_by_direction_mₑ": {"along c": 9.6, "along b": "over 50", "normal to the bc plane": "over 50"}, "hole_density_of_states_mass_mₑ": 12, "effective_density_of_valence_states_at_300_K_per_cm3": 1.1e+21, "valence_top_at": "zone-boundary point k = (0, 1, 0)", "distance_to_the_next_valence_band_eV": 0.0}, "structure": {"cell": {"a": 12.716, "b": 15.262, "c": 6.036, "beta": 96.26}, "sites": [["Cs", "4e", 0, 0.1189, 0.25], ["Cu", "4e", 0, 0.6577, 0.25], ["Zn", "8f", 0.1896, 0.4269, 0.1969], ["Cl", "8f", 0.1109, 0.3068, 0.036], ["Cl", "8f", 0.1371, 0.0831, 0.7769], ["Cl", "8f", 0.1287, 0.4408, 0.5459]], "relaxed_in": "r²SCAN+rVV10", "starting_structure": "a calculated one from the Alexandria database"}, "ground_state": {"method": "r²SCAN+rVV10", "program": "dft", "energy_above_hull_meV_per_atom": 57, "magnetic_order": "none"}, "notes_on_the_results": {"notes": ["Holes, whose edge lies at the zone-boundary point k = (0, 1, 0): 9.62 mₑ along c, 200 along b and 270 normal to the bc plane, with a harmonic mean of 26.6. Their density-of-states mass, with all bands and valleys, is 12.2 mₑ. At the edge's own wavevector, the next band lies 0.14 eV lower. Among the states within 0.1 eV of the edge, that vertical distance falls to zero."]}, "run_times": {"this_property": ["r²SCAN+rVV10 single point with band energies, 5 runs (20 atoms, 16 k-points): from 14 s (bands at 39 k-points) to 47 s (bands at 320 k-points) on 16 vCPUs, summing to 2.5 min.", "BoltzTraP2, band interpolation and Boltzmann transport (20 atoms, 7 bands, 252 irreducible k-points): 5 s on 4 vCPUs (Intel Xeon).", "Together these used 40 vCPU-minutes."]}}